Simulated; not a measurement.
{"formula": "BaCe2O4", "space_group": "Pnma", "property": "relaxed structure and formation energy", "method": {"name": "r²SCAN+U (U = 1 eV on Ce)", "program": "dft", "known_error": "On oxides and halides of Ce and uranium in our tests, it missed measured formation enthalpies by 0.04 eV per atom on average."}, "notes": ["The hull is built from a list of measured and predicted phases of these elements, in the same method. Most of those were relaxed by a learned potential and then loosely by DFT, which in a few left the potential's cell as it was.", "The energies of the metals with a U, and of O₂, F₂ and Cl₂, each have a shift that is fitted to measured formation enthalpies.", "A label such as Ce1 counts that element's sites, in the structure's order.", "The formation energy is relative to bcc Ba, Ce's fitted energy and O₂'s fitted energy.", "The electrons with a U may settle in several states, and this is the lowest that a search found in this cell. The moment on Ce is the spin alone, without the orbital moment, which opposes the spin and is usually larger.", "In our tests on UO₂, CeO₂ and CeF₃, the gap in r²SCAN+U was about 1 to 3 eV too narrow (against the measured gaps in Chen and Kaltsoyannis, J. Phys. Chem. C 126, 11426, 2022; Lukens et al., Chemical Science, 2023; and Itoh et al., Journal of Luminescence, 2009).", "r²SCAN+U can choose the wrong magnetic order, or give one to a crystal that really has none."], "caution": "Some of these results are doubtful; see the notes after them.", "values": {"formation_energy_eV_per_atom": -3.552, "energy_above_hull_meV_per_atom": 0, "band_gap_eV": 0.58, "gap_is_direct": false, "least_direct_gap_eV": 0.69, "density_g_per_cm3": 6.54, "volume_Å3_per_atom": 17.47, "magnetic_order": "ferromagnetic", "kind_of_order_is_decided_in_this_method": false, "net_moment_μB_per_formula_unit": 2.0, "dimensions_of_bonding": 3, "is_polar": false, "nearest_neighbours_Å": {"Ce–O": 2.34, "Ba–O": 2.79}, "neighbours": {"Ba": "8 O at 2.79 to 3.05 Å", "Ce1 and Ce2": "6 O at 2.34 to 2.50 Å [CeO₆ octahedron, angles 78 to 110°]", "O1 and O2": "3 Ce at 2.38 to 2.47 Å and 2 Ba at 2.80 to 2.92 Å", "O3": "3 Ce (1 at 2.44 and 2 at 2.50 Å) and 2 Ba at 2.79 Å", "O4": "3 Ce (2 at 2.34 and 1 at 2.37 Å) and 2 Ba at 2.94 and 3.05 Å"}, "shortest_distances_of_other_pairs_Å": {"Ba–Ce": 3.52, "Ba–Ba": 3.64, "Ce–Ce": 3.64}, "lowest_mixture_of_other_formulas": [{"formula": "Ce2O3", "space_group": "Ia-3", "share_of_atoms": 0.714, "formation_energy_eV_per_atom": -3.795, "structure_is_from": "the Materials Project"}, {"formula": "BaO", "space_group": "Fm-3m", "share_of_atoms": 0.286, "formation_energy_eV_per_atom": -2.833, "structure_is_from": "the Materials Project"}], "energy_above_that_mixture_meV_per_atom": -32}, "structure": {"cell": {"a": 10.675, "b": 3.645, "c": 12.57}, "sites": [["Ba", "4c", 0.249, 0.25, 0.1472], ["Ce", "4c", 0.0766, 0.25, 0.8878], ["Ce", "4c", 0.0795, 0.25, 0.3874], ["O", "4c", 0.0706, 0.25, 0.5765], ["O", "4c", 0.2878, 0.25, 0.8256], ["O", "4c", 0.3768, 0.25, 0.5181], ["O", "4c", 0.4857, 0.25, 0.2834]], "relaxed_in": "r²SCAN+U (U = 1 eV on Ce)", "before_relaxation": {"source": "a calculated one from the Materials Project", "space_group": "Pnma", "cell": {"a": 10.656, "b": 3.644, "c": 12.563}, "sites": [["Ba", "4c", 0.2499, 0.25, 0.148], ["Ce", "4c", 0.0763, 0.25, 0.8881], ["Ce", "4c", 0.0804, 0.25, 0.388], ["O", "4c", 0.069, 0.25, 0.5763], ["O", "4c", 0.2866, 0.25, 0.8262], ["O", "4c", 0.3779, 0.25, 0.5165], ["O", "4c", 0.4861, 0.25, 0.2836]]}}, "notes_on_the_results": {"notes": ["DFT reaches this structure both by itself and after a learned potential has taken the relaxation's first steps. No distortion of lower symmetry was looked for, except any that an order of spins or orbitals brings, so the crystal may be unstable against one.", "Another state ties with parallel spins, which are shown by convention.", "The lowest orders that were compared lie within 1 meV per magnetic atom of each other, so in this method the crystal would order only below about 10 K, if at all, unless other pairs of spins couple more strongly.", "Through its 8 O, Ba shares faces with 2 Ba and 2 Ce, edges with 5 Ce, and corners with 2 Ba and 8 Ce. Through its 6 O, Ce1 shares edges with 5 Ba and 4 Ce, and corners with 2 Ba and 4 Ce (Ce–O–Ce 116 to 129°). Through its 6 O, Ce2 shares faces with 2 Ba, edges with 4 Ce, and corners with 6 Ba and 4 Ce (Ce–O–Ce 116 to 129°).", "Learned potentials relaxed some other structures of this formula and put them higher, and DFT didn't calculate them, so one may still be lower. The nearest is in space group Cmcm, and is estimated to lie about 45 meV per atom higher.", "The relaxed crystal is itself among the listed phases, one from the Materials Project, and the Materials Project or the COD lists a sample in its space group.", "The magnetic order is undecided, since the lowest states are too close to rank with confidence.", "The gap depends on the order: in r²SCAN+U and on the same k-points, another state, with opposed spins and no net moment, has a gap that is 0.12 eV wider.", "Occupations of the f shells' natural orbitals, out of 1 for each spin, with U = 1 eV on Ce: Ce1, majority 0.98, 0.04 × 2, 0.03, 0.01 × 3 and minority 0.03 × 2, 0.02, 0.01 × 3, 0.00; Ce2, majority 0.98, 0.04, 0.03 × 2, 0.01 × 3 and minority 0.03, 0.02 × 2, 0.01 × 3, 0.00.", "The band gap is indirect, from a point near k = (0.08, 0.43, 0.11) to Γ. Both edges of the gap belong to the majority spin. The least direct gap within one spin lies at Γ. Here k is in the reciprocal axes of the conventional cell."]}, "run_times": {"relaxation_and_ground_state": ["The learned potential PET-MAD, first guess at the structure, which DFT may not use (28 atoms): 17 s on 4 vCPUs (AMD EPYC).", "r²SCAN+U single point, 7 runs (28 atoms): from 68 s (40 k-points, light settings) to 3.0 min (20 k-points, spin-polarised) on 4 vCPUs (AMD EPYC), summing to 15 min.", "r²SCAN+U single point, 65 runs (spin-polarised): from 62 s (28 atoms, 40 k-points, light settings) to 9.8 min (56 atoms, 48 k-points) on 16 vCPUs (AMD EPYC), summing to 2.7 h.", "r²SCAN+U search for the lowest filling of the orbitals, 3 runs (28 atoms, 6 k-points, spin-polarised, light settings): 72 to 89 s each on 4 vCPUs (AMD EPYC), summing to 4.1 min.", "r²SCAN+U relaxation, 2 runs (28 atoms, spin-polarised): 2.6 min (20 k-points, 5 steps) and 8.7 min (48 k-points, 9 steps) on 16 vCPUs (AMD EPYC).", "r²SCAN+U single point with band energies, 2 runs (28 atoms, 96 k-points, spin-polarised): 2.3 min (bands at 19 k-points) and 4.0 min (bands at 75 k-points) on 16 vCPUs (AMD EPYC).", "Together these used 50 vCPU-hours."]}}